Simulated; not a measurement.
{"formula": "Cu3Au", "space_group": "Pm-3m", "property": "relaxed structure and ground state", "method": {"name": "B3LYP", "program": "dft", "in_general": "The crystal is relaxed with density functional theory in a plane-wave PAW code, using B3LYP, a hybrid functional that was fitted to molecules, with a fifth of exact exchange, with spin. DFT starts from a learned potential's guess (PET-MAD or PET-OMat) where that lies near the starting structure, and from the starting structure too where the guess goes far. A few collinear magnetic orders are tried wherever a moment survives, and the relaxation keeps the starting symmetry unless such an order lowers it. All this is at 0 K, for perfectly ordered crystals, without zero-point energy, spin–orbit coupling, a Hubbard U or long-range dispersion forces. Here r²SCAN relaxes each crystal first and searches its magnetic orders. B3LYP then relaxes it again on a coarser k-mesh, and its energy is corrected to the usual mesh by the change that r²SCAN shows between the two. In HSE06, where we tested it, that leaves an error of about 2 meV per atom in an insulator, and up to 20 in a metal. Where both functionals give a crystal no moments and a gap of over 0.15 eV, and r²SCAN shows that the coarser mesh displaces its structure, that is corrected in the same way.", "caveats": ["It also exists as a random alloy. This is the ordered form, which has the same cubic axes."]}, "notes": ["B3LYP began from r²SCAN's result, and ran on a coarser k-mesh. Its energy is corrected to the usual mesh by the change that r²SCAN shows between the two, which in a metal leaves it uncertain by 5 to 20 meV per atom."], "structure": {"cell": {"a": 3.843}, "sites": [["Cu", "3c", 0, 0.5, 0.5], ["Au", "1a", 0, 0, 0]], "relaxed_in": "B3LYP", "starting_structure": "a measured one from the Crystallography Open Database", "before_relaxation": {"space_group": "Pm-3m", "cell": {"a": 3.74}, "sites": [["Cu", "3c", 0, 0.5, 0.5], ["Au", "1a", 0, 0, 0]]}}, "values": {"volume_Å3_per_atom": 14.19, "density_g_per_cm3": 11.34, "formation_energy_eV_per_atom": -0.062, "band_gap_eV": 0.0, "magnetic_order": "none"}, "measured": ["Measured at an unlisted temperature: a = 3.740 Å (Crystal Structures, page 89, 1973; COD 9013496). The relaxed volume is 8.5% larger."], "notes_on_the_results": {"notes": ["Relaxed Cu₃Au: space group Pm-3m, 4 atoms in the primitive cell, 14.19 Å³ per atom, 11.34 g/cm³", "Neighbours: Cu has 8 Cu at 2.72 Å and 4 Au at 2.72 Å [cuboctahedron]. Au has 12 Cu at 2.72 Å [cuboctahedron]. The shortest Au–Au distance is 3.84 Å.", "Formation energy: −0.062 eV per atom, from fcc Cu (space group Fm-3m) and fcc Au (space group Fm-3m).", "Magnetism: no moments. No lower state with moments came from a search in r²SCAN.", "r²SCAN had relaxed the crystal to 13.02 Å³ per atom.", "Band gap (B3LYP): none, so it is a metal."]}, "run_times": {"this_calculation": ["r²SCAN single point, 6 runs (4 atoms): from 4 s (686 k-points, light settings) to 7 s (3,456 k-points) on 4 vCPUs (AMD EPYC), summing to 31 s.", "r²SCAN relaxation, 2 runs (4 atoms): 6 s (686 k-points, 5 steps) and 12 s (4,394 k-points, 4 steps) on 4 vCPUs (AMD EPYC).", "B3LYP relaxation (4 atoms, 500 k-points, 5 steps): 72 s on 16 vCPUs (AMD EPYC).", "Together these used 22 vCPU-minutes."]}}